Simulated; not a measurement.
{"step": "TiCpCl* → TiCl* + (Cp)*", "abbreviations": {"Cp": "cyclopentadienyl, C5H5"}, "face": "Al₃Ti(110)", "about": "Part of a network of reactions for the thermal atomic layer deposition of Al3Ti on itself. The slab was cut from the crystal at rev-vdW-DF2's lattice (a = 3.833, c = 8.610 Å), and is 8.1 Å thick, with its lowest 57% of atoms held and Al outermost. In rev-vdW-DF2 it had the lowest surface energy of 23 endings of 9 low-index faces that aren't polar, each in its smallest cell, at chemical potentials midway between those of the film's equilibria with its two neighbouring solids. In rev-vdW-DF2's tests of this slab with Cl, CO and an adatom, a finer k-mesh than the energies' moved an energy of adsorption by up to 0.03 eV (1.9%), a wider cell (where the site was the same) by 0.007 eV (0.5%), and more held layers by 0.07 eV (4.5%), where the percentages are of those energies' mean size.", "method": "Plane-wave PAW DFT in our DFT code. rev-vdW-DF2 made the structures and vibrations, from starts that learned potentials proposed, and r²SCAN+rVV10, optB88-vdW and RPBE are single points on those structures. optB88-vdW is close kin to rev-vdW-DF2, so their agreement shows little, and RPBE has no dispersion, so it binds large fragments too weakly. A star marks what is adsorbed. Each fragment is alone in its cell on a clean face, where a film that grows is crowded and rough. Energies are electronic, with no zero-point energy unless they say so. The slab is Al66Ti18, with its lowest 48 atoms held, in a cell of 1.40 nm² by 25 Å, with a dipole correction. Its k-mesh is 2×2 shifted for structures and 3×3 shifted for energies, which are extrapolated from a Gaussian smearing of 0.2 eV. Each energy had a search for lower electronic states. rev-vdW-DF2's also tested for a magnet, and the other methods have spin only where it found one. Wavenumbers are with the slab held still, so by the reduced mass the stretch of a bond to one of its atoms is too low, by up to about half where that atom is much the lighter. Reactants and products are each at their lowest found, and apart, from runs that aren't among those timed here. Atoms count as bonded within 1.22 times the sum of their covalent radii plus 0.1 Å, and hollows of different stacking aren't told apart.", "search": "The learned potential PET-MAD began 32 scans, and refined the lowest. Another learned potential climbed from 32 copies of the lowest tops. DFT tried 3 of the lowest paths, and a lower one may exist. Moves between sites and conformers are taken to be faster than the step. One calculator jumped between all these structures, which is the likely cause of any warning on its trajectory's energy.", "known_errors": ["Against 15 barriers of small molecules on Ru, Rh, Ir and NiAl, derived from measurements (three are those of functionals that match molecular beams, one of them RPBE), the mean absolute error was 0.41 eV (46% of the mean size) in rev-vdW-DF2, 0.50 (55%) in r²SCAN+rVV10, 0.35 (39%) in optB88-vdW and 0.16 (18%) in RPBE. On average rev-vdW-DF2 put the 7 from the gas 0.56 eV (77%) too low, the 5 splittings on the surface 0.29 eV (31%) too low and the 3 recombinations 0.28 eV (22%) too high. In rev-vdW-DF2, 29 differences between them of over 0.2 eV (0.87 on average) were 58% off, and 86% had the right sign. So rev-vdW-DF2 missed our pass mark (0.2 eV and 25%, with differences under 50% off and 85% right in sign). RPBE met it. Trends between faces are barely tested. No measured case had a halogen, a precursor or a large ligand, or was on Mo or a silicide.", "In all 26 whole reactions that were checked against tabulated enthalpies (of metal halides, carbonyls and RuO₄), all four methods put the way from the gaseous precursor to the film too far uphill, by a mean 1.6 to 1.9 eV a molecule (47% to 57% of the mean size). Their spread doesn't show this error, and how it's shared among the steps is unknown.", "A random 162 steps were searched again on PET-MAD alone, about three times as hard and from another seed. In rev-vdW-DF2 its top was over 0.1 eV lower (about 14% of a typical barrier) in 24, and that much higher in 11. Only 10 of the lower ones were converged saddles that lead to the products, and those were at most 0.5 eV lower.", "As a test of the program alone, VASP made r²SCAN+rVV10 single points on the same structures for 1099 steps of smaller fragments without spin. Its barriers differed from our DFT code's by a mean 0.004 eV (0.6% of their mean size), and by at most 0.03."], "outcome": "On the lowest proposed path DFT couldn't converge this step's saddle, so the barrier is only an estimate, which may be too high or too low. The top is no stationary point: DFT relaxed it with its reacting coordinates held where PET-MAD's path was highest, and with springs on any other bond within the adsorbate that was about to part. Its distances from the slab were held too, as a first relaxation slid away from that point or was otherwise unsound. ", "reaction_energy_eV": {"rev-vdW-DF2": 1.23, "r²SCAN+rVV10": 1.13, "optB88-vdW": 1.18, "RPBE": 0.94, "range": "0.29 eV, 26% of their mean size (0.10 eV without RPBE)", "signs": "agree"}, "in_rev-vdW-DF2": {"apart": {"TiCpCl*": "Ti to 4 Al and 1 Ti; Cl to 1 Al", "TiCl*": "Ti to 5 Al", "(Cp)*": "C to 1 Al (×2)"}, "at_the_top": {"bonds_to_the_slab_Å": {"Ti1–Al(s)": [2.6, 2.61, 2.76], "Ti1–Ti(s)": [2.88], "C4–Al(s)": [2.21], "C8–Al(s)": [2.2]}, "own_bonds_Å": {"C2–C4": 1.44, "C4–C6": 1.43, "C6–C8": 1.42, "C2–C10": 1.39, "C8–C10": 1.44, "Ti1–Cl12": 2.24}, "bader_charge_e": -0.49, "bader_charges_e": {"Ti1": 0.93, "C2": -0.05, "C4": -0.4, "C6": -0.12, "C8": -0.4, "C10": -0.09, "Cl12": -0.64}, "work_function_eV": {"clean": 4.3, "with_it": 4.54}, "d_band_centre_of_the_bonded_atoms_when_clean_eV": 1.23, "moment_of_the_cell_μB": 0.91, "largest_move_of_a_slab_atom_Å": 0.19, "wavenumbers_cm-1": "30 40 41 61 87 103 117 148 207 224 246 415 577 588 719 733 753 815 821 839 877 982 988 1039 1054 1098 1232 1324 1337 1393 1435 3093 3106 3124 3126 3144", "structure_Å": "Ti1 0.00 0.00 1.21; C2 -3.76 0.79 2.54; H3 -3.29 -0.18 2.68; C4 -3.06 2.03 2.32; H5 -2.01 2.21 2.57; C6 -4.05 3.05 2.21; H7 -3.86 4.12 2.11; C8 -5.34 2.45 2.32; H9 -6.26 3.00 2.50; C10 -5.12 1.04 2.54; H11 -5.91 0.30 2.67; Cl12 -0.35 0.04 3.42; Ti(s) -1.48 -0.03 -1.27; Al(s) 1.18 -0.02 -1.28; Al(s) -0.11 2.28 -0.06; Al(s) -0.14 -2.29 -0.01; Al(s) -2.80 2.04 0.12; Al(s) -5.61 2.12 0.16"}}, "run_times": ["a search for a fragment's poses with the learned potential PET-MAD (96 atoms): 1,177 s on 16 vCPUs (Intel Xeon).", "a search for a step's saddles with the learned potential PET-MAD (96 atoms): 1,965 s on 16 vCPUs (Intel Xeon).", "rev-vdW-DF2 search for a saddle and its ends in our DFT code, with the learned potential PET-MAD choosing the steps, 2 runs (96 atoms): 286 to 6,672 s each on 16 vCPUs (AMD EPYC).", "rev-vdW-DF2 relaxation of a slab in our DFT code (84 atoms): 22 s on 16 vCPUs (AMD EPYC).", "rev-vdW-DF2 single point on a slab in our DFT code, with a search for lower electronic states, 3 runs (84 to 96 atoms): 16 to 681 s each on 16 vCPUs (AMD EPYC, Intel Xeon).", "r²SCAN+rVV10 single point on a slab in our DFT code, with a search for lower electronic states, 2 runs (84 to 96 atoms): 87 to 3,878 s each on 16 vCPUs (AMD EPYC, Intel Xeon).", "optB88-vdW single point on a slab in our DFT code, with a search for lower electronic states, 2 runs (84 to 96 atoms): 23 to 167 s each on 16 vCPUs (AMD EPYC).", "RPBE single point on a slab in our DFT code, with a search for lower electronic states, 2 runs (84 to 96 atoms): 21 to 350 s each on 16 vCPUs (AMD EPYC, Intel Xeon).", "searches for saddles and their ends with a learned potential, and not DFT (96 atoms): 10 s on one shared H100.", "rev-vdW-DF2 relaxation of a held top in our DFT code, with the learned potential PET-MAD choosing the steps (96 atoms): 377 s on 16 vCPUs (Intel Xeon).", "rev-vdW-DF2 force constants of an adsorbate by finite differences in our DFT code, 2 runs (96 atoms): 984 to 2,611 s each on 16 vCPUs (Intel Xeon)."]}